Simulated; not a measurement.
{"formula": "Rb4Ce3ScSe8", "space_group": "R-3m", "property": "electric field gradients and quadrupole couplings", "method": {"name": "r²SCAN+rVV10", "program": "dft", "known_error": "In our tests on 74 crystals, none a known magnet or with a U, 83 quadrupole couplings lay typically 10% from the measured ones, but small ones can be far off, and in four salts with nearly degenerate d orbitals Fe's Mössbauer splittings were mostly 1.6 to 3 times too large."}, "notes": ["The gradients are for atoms at rest. Vzz is the tensor's principal value of largest size. A coupling is the size of eQVzz/h, for the isotope's tabulated quadrupole moment Q (Stone, IAEA, INDC(NDS)-0833, 2021). A site's number counts its element's sites in the structure's order.", "Spin–orbit coupling is left out, which can move the gradients at and beside Ce. In our tests it moved some heavy elements' by next to nothing, and Bi's in Bi₂Se₃ by over half.", "The gradients are those of the magnetic state, whose order, uneven filling of the orbitals or slight distortion can give a site a gradient or an asymmetry that the structure's symmetry forbids. Where it makes a site's atoms differ, the largest is given. An NQR line leaves out the hyperfine field of that order, which would split it.", "The remaining notes are on the crystal's structure and ground state.", "r²SCAN leaves the 4f electron of trivalent Ce at the Fermi level, which can make an insulator a metal. A partly filled 4f shell has several states in r²SCAN, and a calculation can end in one that is up to 0.1 eV per atom above the lowest.", "Beside the open 4f shell of trivalent Ce, Eu or Yb, the gap in r²SCAN+rVV10 usually opens at the 4f levels, and was 4 to 8 times too narrow in our tests on five oxides.", "r²SCAN+rVV10 can choose the wrong magnetic order, or give one to a crystal that really has none."], "caution": "The crystal's structure or ground state is in some doubt; see the notes after the results.", "structure": {"cell": {"a": 8.594, "c": 23.644}, "sites": [["Rb", "3a", 0, 0, 0], ["Rb", "9e", 0.5, 0, 0], ["Ce", "9d", 0.5, 0, 0.5], ["Sc", "3b", 0, 0, 0.5], ["Se", "6c", 0, 0, 0.2354], ["Se", "18h", 0.1571, 0.8429, 0.5654]], "relaxed_in": "r²SCAN+rVV10", "starting_structure": "a calculated one from the Alexandria database"}, "values": {"sites": {"Rb1": {"Vzz_1e21_V_per_m2": -3.74, "asymmetry": 0.0, "isotope": "87Rb", "quadrupole_coupling_size_MHz": 12.1, "highest_NQR_line_MHz": 6.04}, "Rb2": {"Vzz_1e21_V_per_m2": -5.23, "asymmetry": 0.23, "isotope": "87Rb", "quadrupole_coupling_size_MHz": 16.9, "highest_NQR_line_MHz": 8.52}, "Ce": {"Vzz_1e21_V_per_m2": null}, "Sc": {"Vzz_1e21_V_per_m2": 0.29, "asymmetry": 0.0, "Vzz_axis": "along c", "isotope": "45Sc", "quadrupole_coupling_size_MHz": 1.57, "highest_NQR_line_MHz": 0.336}, "Se1": {"Vzz_1e21_V_per_m2": 1.71, "asymmetry": 0.0}, "Se2": {"Vzz_1e21_V_per_m2": 6.14, "asymmetry": 0.19}}}, "ground_state": {"method": "r²SCAN+rVV10", "program": "dft", "energy_above_hull_meV_per_atom": 21, "magnetic_order": "ferromagnetic", "kind_of_order_is_decided_in_this_method": false}, "notes_on_the_results": {"notes": ["In 10²¹ V/m², Vzz comes out as +4.57 (asymmetry 0.20) at Ce. That isn't given as a value, since the f shell may be partly filled, and this calculation can't be relied on for which of its orbitals are filled.", "The remaining notes are on the crystal's structure and ground state.", "The magnetic order is undecided, since the lowest states are too close to rank with confidence.", "The gap depends on the order: in r²SCAN+rVV10 and on the same k-points, another state, with opposed spins and no net moment, has a gap that is 0.05 eV wider."]}, "run_times": {"this_property": ["r²SCAN+rVV10 single point with electric field gradients (16 atoms, 108 k-points, spin-polarised): 1.8 min on 16 vCPUs (Intel Xeon)."]}}